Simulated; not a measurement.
{"formula": "ErAgW2O8", "space_group": "C2/m", "property": "band gap", "method": {"name": "HSE06, without phonons or spin–orbit coupling, but for the values that name the coupling", "program": "our DFT code"}, "notes": ["HSE06's band edges were sought on its k-mesh, at points where the ground state's bands lie at or near their edges, and where its own levels pointed to a narrower gap. So a place that symmetry doesn't fix is usually taken from those bands, and is only rough.", "Real 4f levels can lie within the gap, and absorb light below it.", "Coordinates of k are in the reciprocal axes of the conventional cell.", "The remaining notes are on the crystal's structure and ground state.", "Er is calculated as trivalent, with its 4f electrons held in the core, so their moment and levels are left out. Its PAW file is pslibrary's, regenerated with an added f projector that was set by agreement with VASP.", "The ground state's values with spin–orbit coupling are our DFT code's without it, plus the changes that VASP finds in r²SCAN, since our DFT code can't add it with our PAW files that hold 4f electrons in the core."], "caution": "The crystal's structure or ground state is in some doubt; see the notes after the results.", "values": {"band_gap_eV": 4.5, "gap_type": "indirect, but nearly direct", "valence_top_at": "Γ", "conduction_bottom_at": "near k = (0, 0.42, 0)", "least_direct_gap_eV": 4.52, "least_direct_gap_at": "near k = (0, 0.42, 0)", "band_gap_with_spin_orbit_eV": 4.38, "least_direct_gap_with_spin_orbit_eV": 4.4}, "structure": {"cell": {"a": 9.808, "b": 10.652, "c": 7.18, "beta": 126.99}, "sites": [["Ag", "4i", 0.1818, 0, 0.5169], ["Er", "4g", 0, 0.193, 0], ["W", "4h", 0, 0.3325, 0.5], ["W", "4i", 0.2938, 0, 0.0305], ["O", "4i", 0.0591, 0, 0.8686], ["O", "4i", 0.4774, 0, 0.6617], ["O", "8j", 0.0477, 0.2324, 0.3495], ["O", "8j", 0.1697, 0.3691, 0.088], ["O", "8j", 0.2266, 0.3747, 0.7537]], "relaxed_in": "r²SCAN", "starting_structure": "a measured one from the Crystallography Open Database"}, "ground_state": {"method": "r²SCAN", "program": "our DFT code", "energy_above_hull_meV_per_atom": 0, "band_gap_eV": 3.34, "band_gap_with_spin_orbit_eV": 3.22, "magnetic_order_without_4f_moments": "none"}, "notes_on_the_results": {"notes": ["At their nearest, the two edges' k-points lie 0.25 Å⁻¹ apart.", "The gap with spin–orbit coupling is HSE06's, less the 0.12 eV that the coupling takes from the gap in VASP's r²SCAN on this structure. That is only an estimate, and may be too wide, since VASP's band edges weren't searched for. The least direct gap with it is estimated in the same way. The coupling can't be added in our DFT code, since our PAW files with 4f electrons in the core are only scalar-relativistic.", "The remaining notes are on the crystal's structure and ground state.", "The ground state's band edges weren't searched for again with spin–orbit coupling, so its gap with that may be too wide."], "on_the_method": {"known_error": "In our tests on 35 oxides of early transition metals to which it gave over 4 eV, HSE06's gap was always wider than the measured one, mostly an edge of absorption, by 1.0 eV on average."}}, "run_times": {"this_property": ["Our DFT code, HSE06 single point with band energies (24 atoms, 3×3×3 k-mesh, bands at 9 k-points): 3.7 min on 16 vCPUs (AMD EPYC)."]}}